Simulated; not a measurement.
{"formula": "SrAgZnF6", "space_group": "C2/c", "property": "magnetic ordering temperature, exchange couplings and magnons", "method": {"name": "r²SCAN fit to collinear orders' energies, with a classical Monte Carlo", "program": "The DFT code and UppASD 6.0.2", "known_error": "Our tests had too few crystals with such spins to give its error."}, "notes": ["These values belong to the calculated collinear order, which may well not be the real one, and another order would have others.", "The couplings are from the energies of collinear orders, with the relaxed crystal held. 22 runs were made, in cells of up to 72 atoms. The k-meshes have 8 to 16 points.", "The magnons are from linear spin-wave theory without anisotropy.", "The Curie–Weiss temperature is much rougher than an ordering temperature, and can have the wrong sign where couplings compete.", "A coupling's neighbours are the number of such pairs that an atom of its first site has, on average.", "With the same couplings, quantum spins S would have mean-field and Curie–Weiss temperatures (S + 1)/S times as large as these classical ones.", "The remaining notes are on the crystal's structure and ground state.", "r²SCAN can choose the wrong magnetic order, or give one to a crystal that really has none."], "caution": "The crystal's structure or ground state is in some doubt; see the notes after the results.", "values": {"neel_temperature_K": 1.1, "mean_field_temperature_K": 1.7, "curie_weiss_temperature_K": 1.4, "model_keeps_the_order": true, "magnon_bandwidth_meV": 1.4, "fastest_magnon_speed_km_per_s": 0.17, "slowest_magnon_speed_km_per_s": 0.05, "mean_spins_with_what_they_induce_μB": {"Ag": 1.0}, "chief_couplings": [{"pair": "Ag–Ag", "distance_Å": 5.48, "neighbours": 4, "spins": "parallel", "J_meV": 0.09}, {"pair": "Ag–Ag", "distance_Å": 5.74, "neighbours": 2, "spins": "parallel", "J_meV": 0.03}, {"pair": "Ag–Ag", "distance_Å": 5.99, "neighbours": 2, "spins": "opposed", "J_meV": 0.01}, {"pair": "Ag–Ag", "distance_Å": 6.07, "neighbours": 1, "spins": "opposed", "J_meV": 0.0}, {"pair": "Ag–Ag", "distance_Å": 6.16, "neighbours": 2, "spins": "opposed", "J_meV": 0.0}, {"pair": "Ag–Ag", "distance_Å": 8.02, "neighbours": 1, "spins": "opposed", "J_meV": -0.03}, {"pair": "Ag–Ag", "distance_Å": 8.02, "neighbours": 1, "spins": "opposed", "J_meV": -0.01}, {"pair": "Ag–Ag", "distance_Å": 8.23, "neighbours": 1, "spins": "opposed", "J_meV": -0.02}]}, "structure": {"cell": {"a": 5.735, "b": 9.347, "c": 10.311, "beta": 92.04}, "sites": [["Ag", "4e", 0, 0.3284, 0.25], ["Sr", "4a", 0, 0, 0], ["Zn", "4e", 0, 0.6687, 0.25], ["F", "8f", 0.14, 0.1915, 0.8702], ["F", "8f", 0.1446, 0.4977, 0.8572], ["F", "8f", 0.1912, 0.1675, 0.353]], "relaxed_in": "r²SCAN", "starting_structure": "a calculated one from the Alexandria database"}, "ground_state": {"method": "r²SCAN", "program": "dft", "energy_above_hull_meV_per_atom": 69, "magnetic_order": "antiferromagnetic", "kind_of_order_is_decided_in_this_method": false}, "notes_on_the_results": {"notes": ["They are fitted to E = −Σ J e·e over pairs of unit vectors, so a positive J favours parallel spins. There are 13 couplings, out to 8.5 Å, which take in those of longer bonds. Of the couplings, 2 are too small to tell from none, and taken as none. The fit has no separate term for 2 bonds within that reach, the shortest at 8.22 Å, so their couplings are either missing or taken in by others. The fit misses the energies by 0.00 meV per spin, where those energies span 0.40 meV per spin. Divalent silver is like divalent copper, for which KCuF₃ came out over four times too warm, and it has hardly been tested here.", "All of one atom's couplings add up to: Ag +0.43 meV. In such a sum each counts as positive where it favours this order. In the model, parallel spins lie 0.03 meV per spin above this order, with the structure held.", "In the model this order is stable against every small turn, so no spiral, canting or other order lies lower.", "The remaining notes are on the crystal's structure and ground state.", "The crystal's relaxation began in space group P-31c with 18 atoms in the primitive cell, and didn't keep that symmetry.", "The magnetic order is undecided, since the lowest states are too close to rank with confidence.", "The gap depends on the order: in r²SCAN and on the same k-points, another state, with a net moment of 1.0 μB per formula unit, has a gap that is 0.06 eV narrower.", "Without a U, the gap in r²SCAN of a compound with moments on an open d shell can be several times too narrow."]}, "run_times": {"this_property": ["r²SCAN single point, 22 runs (spin-polarised): from 12 s (36 atoms, 16 k-points) to 33 s (72 atoms, 12 k-points) on 16 vCPUs (AMD EPYC), summing to 8.8 min.", "UppASD, classical Heisenberg Monte Carlo temperature scan with the model's ground state and spin waves (4 spins and 28 couplings per cell, supercells of some thousands of spins): 27 s on 16 vCPUs (AMD EPYC).", "Together these used 2.5 vCPU-hours."]}}